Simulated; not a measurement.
{"formula": "La2AuZn2", "space_group": "C2/m", "property": "orbital make-up of the electronic states", "method": {"name": "r²SCAN, with Löwdin's projections of the states", "program": "our DFT code", "known_error": "In our tests on 61 crystals, our DFT code and VASP agreed within 0.05 eV on a centre and 1 point on a share nine times in ten, but another choice of orbitals often changes a share by 10 to 60% of itself, and typically moves a centre by 0.1 eV, or by 0.3 for an early metal's d and 0.7 for a metal's p."}, "notes": ["Our DFT code projects the states on free atoms' orbitals, made orthogonal by Löwdin's method, and our own script averages over energy, so counts and shares are approximate.", "A shell's centre is the mean energy of the middle 80% of its filled states, over all its element's atoms, and its marks are the means around their 10% and 90% points. Its count includes its share of the bonds, so a formally empty shell has one too.", "In our tests against measurement (in arXiv:1505.05245 and arXiv:2007.11150), r²SCAN put the d states of Zn and Cd 1.6 to 3.2 eV too high.", "Energies are from the Fermi level, and states are counted down to −12 eV, or −17 for La 5d and Zn 3d. A shell may have gaps between its marks, so its centre is a mean and needn't be a level. Weight in a distant band can pull a mark far out, and the centre too.", "Densities of states are of both spins, and are converged to about 5%, except beside narrow peaks and in dips. Those at the Fermi level are averaged over about 0.1 eV, so beside a steep edge they take in its tail.", "The rest of the states lies in shells that aren't named, such as most elements' outer s, or in no orbital, as between the atoms. Most metals' empty p shells aren't projected on, so their neighbours' counts and shares take in part of that weight.", "The d shell of La is wide enough to take in part of the neighbours' states, so its weight in the filled states and at the Fermi level can be too high.", "The f shell of La is empty in the free atom, so its count is mixed in from other states, and its weight in the filled states and at the Fermi level depends much on the projection.", "These states are calculated without spin–orbit coupling, which would split Au 5d."], "structure": {"cell": {"a": 10.517, "b": 4.68, "c": 11.183, "beta": 115.64}, "sites": [["La", "4i", 0.033, 0, 0.3431], ["La", "4i", 0.2035, 0, 0.1125], ["Au", "4i", 0.265, 0, 0.6631], ["Zn", "4i", 0.3645, 0, 0.4351], ["Zn", "4i", 0.4952, 0, 0.11]], "relaxed_in": "r²SCAN", "starting_structure": "a calculated one from the Alexandria database"}, "values": {"filled_shells": {"La 5d": {"electrons_per_atom": 2.5, "centre_eV": -1.8, "lower_mark_eV": -5.5, "upper_mark_eV": -0.2}, "La 4f": {"electrons_per_atom": 0.2, "centre_eV": -1.46, "lower_mark_eV": -5.4, "upper_mark_eV": -0.1}, "Au 5d": {"electrons_per_atom": 9.6, "centre_eV": -4.99, "lower_mark_eV": -5.9, "upper_mark_eV": -4.3}, "Zn 3d": {"electrons_per_atom": 9.9, "centre_eV": -7.36, "lower_mark_eV": -7.6, "upper_mark_eV": -7.0}}, "states_at_the_fermi_level_per_eV_per_atom": 0.7, "mean_states_per_eV_per_atom_in_ranges_from_the_fermi_level": {"−1.5 to 0 eV": 0.66, "−0.3 to 0 eV": 0.78, "0 to 0.3 eV": 0.86, "0 to 1.5 eV": 0.86}, "shares_at_the_fermi_level_percent": {"La 5d": 59, "La 4f": 8, "Au 5d": 2, "Zn 3d": 1, "the rest": 31}, "states_at_the_fermi_level_per_eV_per_atom_of_its_element": {"La 5d": 1.03, "La 4f": 0.13, "Au 5d": 0.063, "Zn 3d": 0.009}}, "ground_state": {"method": "r²SCAN", "program": "our DFT code", "energy_above_hull_meV_per_atom": 58, "magnetic_order": "none"}, "notes_on_the_results": {"notes": ["Within 1.5 eV of the Fermi level the density of states, per eV and atom and averaged over about 0.1 eV, is highest (1.10) at +0.65 eV. Within 1.5 eV of the Fermi level it is lowest (0.36) at the lower end of that range."]}, "run_times": {"this_property": ["Our DFT code, r²SCAN single point with density of states (10 atoms, 9×9×9 k-mesh, 16×16×16 k-mesh for the density of states): 2.1 min on 16 vCPUs (AMD EPYC)."]}}